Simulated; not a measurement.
{"formula": "AgBi2Se3F", "space_group": "P2_1/m", "property": "infrared spectrum", "method": {"name": "r²SCAN, from the harmonic vibrations at Γ and the Born charges", "program": "dft", "known_error": "In our tests of r²SCAN on 200 measured infrared and Raman lines of 41 crystals, half of the frequencies were within 1.6% and nine in ten within 7%, soft ones worst, but no intensity was compared with a measurement."}, "notes": ["By symmetry, the optical modes are 14Ag + 7Bg, seen in Raman spectra alone; and 6Au + 12Bu, seen in infrared spectra alone.", "Only a few kinds of bond are examined in naming a mode's motion, so it may also stretch others.", "The lines are at their harmonic, transverse frequencies. Stability away from Γ wasn't calculated. Intensities are areas, averaged over directions and for a mole of the formula as it's written. A relative one has the largest as 100, and is null where symmetry forbids the line. Brackets give the direction of the field that is absorbed. Only the main shares of the kinetic energy are given.", "The remaining notes are on the crystal's structure and ground state.", "The ground state's two gaps alone don't show whether spin–orbit coupling has inverted the bands.", "r²SCAN puts Cu's and Ag's filled d levels too high, so such a compound's gap is typically 0.6 to 1.1 eV too narrow, and can close.", "With spin–orbit coupling a gap in r²SCAN is usually too narrow, unless the bands are inverted, so it needn't be nearer the real one than the gap without."], "caution": "Some of these results are doubtful; see the notes after them.", "structure": {"cell": {"a": 6.891, "b": 4.184, "c": 12.413, "beta": 104.92}, "sites": [["Ag", "2e", -0.0389, 0.25, 0.3668], ["Bi", "2e", 0.2254, 0.25, 0.9384], ["Bi", "2e", 0.4481, 0.25, 0.3461], ["Se", "2e", 0.0752, 0.25, 0.1481], ["Se", "2e", 0.3115, 0.25, 0.7233], ["Se", "2e", 0.7596, 0.25, 0.5522], ["F", "2e", 0.609, 0.25, 1.0165]], "relaxed_in": "r²SCAN", "starting_structure": "a calculated one from the Open Quantum Materials Database"}, "values": {"infrared_active_lines": 18, "strongest_line_cm-1": 67, "its_intensity_km_per_mol": 634, "total_intensity_km_per_mol": 3938, "highest_polar_longitudinal_frequency_cm-1": 260, "lines": [{"frequency_cm-1": 17, "symmetry": "Bu (⊥ b)", "relative_intensity": 27, "raman_active": false, "kinetic_energy": "Bi 42%, Se 26%, Ag 23%"}, {"frequency_cm-1": 24, "symmetry": "Au (∥ b)", "relative_intensity": 2, "raman_active": false, "kinetic_energy": "Bi 78%"}, {"frequency_cm-1": 25, "symmetry": "Ag", "relative_intensity": null, "raman_active": true, "kinetic_energy": "Bi 46%, Ag 26%"}, {"frequency_cm-1": 30, "symmetry": "Bg", "relative_intensity": null, "raman_active": true, "kinetic_energy": "Bi 63%, Ag 24%"}, {"frequency_cm-1": 33, "symmetry": "Bu (⊥ b)", "relative_intensity": 4, "raman_active": false, "kinetic_energy": "Ag 61%, Bi 30%"}, {"frequency_cm-1": 36, "symmetry": "Ag", "relative_intensity": null, "raman_active": true, "kinetic_energy": "F 33%, Ag 31%, Bi 27%"}, {"frequency_cm-1": 41, "symmetry": "Ag", "relative_intensity": null, "raman_active": true, "kinetic_energy": "Ag 55%, Bi 23%, F 15%"}, {"frequency_cm-1": 46, "symmetry": "Bg", "relative_intensity": null, "raman_active": true, "kinetic_energy": "Bi 87%"}, {"frequency_cm-1": 52, "symmetry": "Au (∥ b)", "relative_intensity": 10, "raman_active": false, "kinetic_energy": "Ag 51%, Bi 36%"}, {"frequency_cm-1": 57, "symmetry": "Bg", "relative_intensity": null, "raman_active": true, "kinetic_energy": "Ag 50%, Bi 42%"}, {"frequency_cm-1": 58, "symmetry": "Ag", "relative_intensity": null, "raman_active": true, "kinetic_energy": "Bi 39%, Ag 25%, F 21%"}, {"frequency_cm-1": 60, "symmetry": "Bu (⊥ b)", "relative_intensity": 57, "raman_active": false, "kinetic_energy": "Bi 54%, Se 29%"}, {"frequency_cm-1": 67, "symmetry": "Bu (⊥ b)", "relative_intensity": 100, "raman_active": false, "kinetic_energy": "Se 46%, Ag 24%, Bi 21%"}, {"frequency_cm-1": 69, "symmetry": "Ag", "relative_intensity": null, "raman_active": true, "kinetic_energy": "Se 42%, Bi 39%"}, {"frequency_cm-1": 85, "symmetry": "Au (∥ b)", "relative_intensity": 69, "raman_active": false, "kinetic_energy": "Se 65%, Bi 28%"}, {"frequency_cm-1": 85, "symmetry": "Ag", "relative_intensity": null, "raman_active": true, "kinetic_energy": "Se 37%, Bi 33%, Ag 29%"}, {"frequency_cm-1": 88, "symmetry": "Bu (⊥ b)", "relative_intensity": 82, "raman_active": false, "kinetic_energy": "Bi 35%, F 33%, Se 32%"}, {"frequency_cm-1": 90, "symmetry": "Bu (⊥ b)", "relative_intensity": 0, "raman_active": false, "kinetic_energy": "Se 50%, Ag 33%, Bi 17%"}, {"frequency_cm-1": 94, "symmetry": "Bg", "relative_intensity": null, "raman_active": true, "kinetic_energy": "Se 94%"}, {"frequency_cm-1": 94, "symmetry": "Au (∥ b)", "relative_intensity": 69, "raman_active": false, "kinetic_energy": "Se 66%, Ag 29%"}, {"frequency_cm-1": 96, "symmetry": "Ag", "relative_intensity": null, "raman_active": true, "kinetic_energy": "Se 54%, Bi 37%"}, {"frequency_cm-1": 99, "symmetry": "Ag", "relative_intensity": null, "raman_active": true, "kinetic_energy": "Bi 47%, Se 43%"}, {"frequency_cm-1": 104, "symmetry": "Bu (⊥ b)", "relative_intensity": 24, "raman_active": false, "kinetic_energy": "Se 70%, Ag 16%"}, {"frequency_cm-1": 111, "symmetry": "Bg", "relative_intensity": null, "raman_active": true, "kinetic_energy": "Se 80%, Ag 18%"}, {"frequency_cm-1": 112, "symmetry": "Ag", "relative_intensity": null, "raman_active": true, "kinetic_energy": "Bi 56%, Se 42%"}, {"frequency_cm-1": 121, "symmetry": "Au (∥ b)", "relative_intensity": 2, "raman_active": false, "kinetic_energy": "Se 100%"}, {"frequency_cm-1": 123, "symmetry": "Bg", "relative_intensity": null, "raman_active": true, "kinetic_energy": "Se 98%"}, {"frequency_cm-1": 123, "symmetry": "Bu (⊥ b)", "relative_intensity": 21, "raman_active": false, "kinetic_energy": "Se 50%, F 28%, Bi 21%"}, {"frequency_cm-1": 130, "symmetry": "Ag", "relative_intensity": null, "raman_active": true, "kinetic_energy": "Se 79%"}, {"frequency_cm-1": 139, "symmetry": "Bu (⊥ b)", "relative_intensity": 19, "raman_active": false, "kinetic_energy": "Se 44%, Bi 35%, F 19%"}, {"frequency_cm-1": 149, "symmetry": "Ag", "relative_intensity": null, "raman_active": true, "kinetic_energy": "Se 91%"}, {"frequency_cm-1": 154, "symmetry": "Ag", "relative_intensity": null, "raman_active": true, "kinetic_energy": "Se 80%, Bi 19%"}, {"frequency_cm-1": 156, "symmetry": "Bu (⊥ b)", "relative_intensity": 12, "raman_active": false, "kinetic_energy": "Se 93%"}, {"frequency_cm-1": 172, "symmetry": "Bu (⊥ b)", "relative_intensity": 12, "raman_active": false, "kinetic_energy": "Se 71%, Bi 20%"}, {"frequency_cm-1": 175, "symmetry": "Ag", "relative_intensity": null, "raman_active": true, "kinetic_energy": "Se 87%"}, {"frequency_cm-1": 200, "symmetry": "Au (∥ b)", "relative_intensity": 67, "raman_active": false, "kinetic_energy": "F 88%", "motion": "stretches Bi–F"}, {"frequency_cm-1": 233, "symmetry": "Bu (⊥ b)", "relative_intensity": 45, "raman_active": false, "kinetic_energy": "F 76%, Se 22%", "motion": "stretches Bi–F"}, {"frequency_cm-1": 283, "symmetry": "Ag", "relative_intensity": null, "raman_active": true, "kinetic_energy": "F 97%", "motion": "stretches Bi–F"}, {"frequency_cm-1": 340, "symmetry": "Bg", "relative_intensity": null, "raman_active": true, "kinetic_energy": "F 99%", "motion": "stretches Bi–F"}]}, "ground_state": {"method": "r²SCAN", "program": "dft", "energy_above_hull_meV_per_atom": 56, "magnetic_order": "none"}, "notes_on_the_results": {"notes": ["The second strongest line, at 88 cm⁻¹, is 82% as strong as the strongest, so a small error could make them change places.", "The Born charges, as means over directions and each element's atoms, are 1.78 for Ag, 5.69 for Bi, −3.54 for Se and −2.53 for F. A line's dipole needn't follow from the mean Born charges, since their principal values run from 4.65 to 7.51 for Bi, from −6.37 to −1.09 for Se and from −3.73 to −0.57 for F.", "The polar mode at 17 cm⁻¹ is so soft that a small error in the forces would move it far.", "The lowest vibration at Γ, at 17 cm⁻¹, is too near zero to tell whether the crystal would distort.", "Spin–orbit coupling more than halves the gap in r²SCAN, so these values, which leave it out, may be far off.", "The remaining notes are on the crystal's structure and ground state.", "The crystal's relaxation moved far from the starting structure."]}, "run_times": {"this_property": ["r²SCAN DFPT Γ-point phonons, permittivity and Born charges with their ground state (14 atoms, 64 k-points, 216-point k-mesh for the density and further k-points of its own for the field's response): 4.3 min on 16 vCPUs (AMD EPYC).", "r²SCAN DFPT Γ-point phonons with their ground state (14 atoms, 252 k-points): 4.1 min on 16 vCPUs (Intel Xeon).", "Together these used 2.3 vCPU-hours."]}}